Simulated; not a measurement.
{"film": "amorphous InGaZnO₄ (cooled at 270 K/ps)", "defect": "one added H", "method": "Plane-wave PAW DFT in VASP 6.6.1, with the potentials In_d, Ga_d_GW, Zn, O and H, at 450 eV, in a periodic amorphous cell of about 72 metal atoms, made self-consistent at the one k-point (¼, ¼, ¼). Each run begins with a rough one in PBEsol, which in a charged cell gives a BRMIX warning, as it starts from neutral atoms. Every run is a single point at a structure that r²SCAN relaxed in our DFT code, in a cell that a learned potential had quenched. A defect's structure is a minimum from a search about one site. It needn't be the lowest there, nor its charge the stable one. The cell has one defect for about 100 O, and a uniform background cancels any charge. Its O are matched to the perfect film's by the least movement, which also names any vacant site, and a distance from the defect is from the nearest of that site and its H. r²SCAN and LAK are meta-GGAs, and HSE06 is a screened hybrid. A shift is a core electron's binding energy, as XPS sees it, less its element's mean in the perfect cell. An initial-state shift has no hole, and is that of the depth of r²SCAN's 1s level, for the metals too. A shift with the hole comes from the cost in total energy of taking an electron from one atom's O 1s, In 3d, Ga 2p or Zn 2p shell and out of the cell, while the valence electrons relax, without spin, and the atoms and the other core electrons are held. That cost less the 1s level's depth is set against its mean over eight O, or two atoms of that metal, drawn at random from the perfect cell, and the difference is added to the initial-state shift. A defect's cell is aligned with the perfect one on the levels of the half of the atoms that lie furthest from the defect. The atoms described are any hydroxyl's O, the nearest metal to any H on metal and, where electrons are trapped, the nearby metal or pair of metals whose spheres gain most s electrons in r²SCAN. Beside an H, those must also match the metals that hold the electrons in our DFT code. If that leaves no O or no metal, the most changed one is added, which is that within 4 Å whose 1s level the defect moves most, up or down. In, Ga and Zn count as bonded to O within 2.65, 2.35 and 2.5 Å, and to H within 2.45, 2.2 and 2.25, and H to O within 1.3.", "film's_making": "The film is modelled by 8 cubic, periodic and stoichiometric cells of 168 atoms, with no surface and no hydrogen of their own. A learned potential cooled each from a melt, at 270 K/ps from 1,900 to 700 K, at no pressure. r²SCAN relaxed the cells to zero pressure, though a cube keeps a shear stress of about 1 GPa, and aged them: it put a vacancy (neutral, and +2) or a proton at each O, or a hydride beside each metal atom, relaxed, undid that and relaxed again, and kept any form that was over 0.04 eV lower with no O–O or metal–metal bond. A wider search can still find lower ones. A sputtered or ALD film isn't made so, and its structure may differ.", "known_errors": "An initial-state shift can have the wrong sign beside a defect: in our first 450 or so defects, r²SCAN's hole added 0.4 to 1.0 eV at a hydroxyl, and took 0.3 to 1.0 eV from a metal with trapped electrons, 0.2 ± 0.1 from a hydride's metal and 0.1 ± 0.2 from an O beside a vacancy. Beside a charged defect that was alone, with no free carriers, the shifts would be roughly 0.2 eV higher for each positive charge and lower for each negative one, which can be 100% of them, and that isn't added. The few drawn atoms leave the zero of the shifts with a hole unsure by about 0.04 eV, or 8% of a shift of 0.5 eV. In five defects' cells, a cutoff of 600 eV or four k-points moved r²SCAN's shifts by at most 0.01 eV, or 2% of their mean size. Between gases, such shifts were within about 5% of those of PySCF with all electrons, though each metal had only two or three gases. No larger cell was tried, and no second code has repeated a film.", "lab_check": "Against hydroxyls' measured O 1s shifts in eight crystalline hydroxides and oxyhydroxides, r²SCAN's were 14% (0.16 eV) off on average, mostly too small, which passes our bar of 25%. LAK's and HSE06's were 12% off. In amorphous InGaZnO₄, ZnGa₂O₄ and ZnAl₂O₄, seven separations of O 1s from a metal's line, less the same in that metal's own oxide, were 92% (0.23 eV) off in r²SCAN, which misses that bar, though the sources themselves scatter by 0.1 to 0.3 eV. The shifts of metal–metal bonds in GaSe and InSe had the right sign and were 33% too small, but are too few for a test. No shift at a vacancy or a hydride was checked.", "series": "XPS shifts: added H atoms in amorphous InGaZnO₄ (cooled at 270 K/ps)", "cell": {"name": "cell 3, site 101", "atoms_with_no_defect": "In24 Ga24 Zn24 O96", "side_Å": 13.01, "film's_density_g/cm³": 5.75}, "charge": "+1", "hydrogen_is": "a hydroxyl", "atoms_within_4_Å_of_the_defect_or_described_below,_by_their_numbers_in_this_cell,_xyz_in_Å": "H 168: 0.00 0.00 0.00; O 80: 0.32 0.19 0.90; O 154: 0.35 -0.55 -2.12; Zn 48: 1.41 -1.57 1.31; Zn 64: 1.55 1.85 0.71; In 19: -1.26 1.27 1.98; O 152: 0.89 2.22 -1.20; Ga 31: 1.26 -2.09 -1.71; Ga 32: 1.15 1.04 -2.58; O 148: 2.43 -1.76 -0.31; O 113: -0.16 -2.68 1.55; O 117: -2.06 2.37 0.43; Zn 66: -0.85 3.07 -0.88; O 101: -2.11 -0.51 2.70; O 123: 3.30 0.87 0.94; O 81: 0.45 2.78 2.15; O 104: 0.01 -3.39 -1.36; Zn 67: 3.60 -0.12 -0.75; Zn 62: -0.96 -0.83 -3.53; Ga 30: -0.89 -3.70 0.21; O 112: 2.94 0.62 -2.58", "atoms": [{"line": "O 1s of atom 80", "is": "a hydroxyl's O", "neighbours_(and_how_many_O_each_metal_has)": "Zn at 2.08 Å (5 O), Zn at 2.11 Å (4 O), In at 2.19 Å (5 O); H at 0.975 Å", "from_the_defect_Å": 0.98, "in_the_perfect_film": "Zn at 1.91 Å (4 O), Zn at 1.92 Å (5 O), In at 2.03 Å (5 O)", "moved_from_there_Å": 0.45, "initial-state_shift_in_r²SCAN_eV": 1.2, "of_which_the_change_from_the_perfect_film_eV": 1.99, "shift_with_the_hole_eV": {"r²SCAN": 1.94, "LAK": 2.04, "HSE06": 1.97}}, {"line": "Zn 2p of atom 48", "is": "the most changed metal within 4 Å", "neighbours": "O at 1.93, 1.94, 1.97 and 2.11 Å; nearest metal Ga at 3.08 Å", "from_the_defect_Å": 2.49, "in_the_perfect_film": "O at 1.91, 1.96, 1.97 and 2.05 Å; nearest metal Zn at 3.02 Å", "moved_from_there_Å": 0.16, "initial-state_shift_in_r²SCAN_eV": 0.34, "of_which_the_change_from_the_perfect_film_eV": 0.62, "shift_with_the_hole_eV": {"r²SCAN": 0.44, "LAK": 0.41, "HSE06": 0.48}}], "other_atoms_within_4_Å": {"columns": "the atom (and its neighbours), its distance from the defect in Å, its initial-state shift in r²SCAN, and the change in that from the perfect film, in eV", "rows": ["O 154 (Ga2Zn) 2.21 0.26 0.31", "Zn 64 (5 O) 2.51 0.07 0.39", "In 19 (5 O) 2.66 0.27 0.53", "O 152 (GaZn3) 2.67 0.25 0.15", "Ga 31 (4 O) 2.99 -0.01 0.13", "Ga 32 (4 O) 3.01 -0.12 0.14", "O 148 (InGaZn2) 3.02 0.18 0.13", "O 113 (InGaZn) 3.10 0.37 0.17", "O 117 (In2Zn) 3.17 -0.22 0.16", "Zn 66 (4 O) 3.31 -0.01 0.10", "O 101 (In2Ga) 3.46 0.17 0.22", "O 123 (InZn3) 3.54 0.39 0.26", "O 81 (In2GaZn) 3.55 -0.19 0.47", "O 104 (Ga2Zn) 3.66 0.26 0.04", "Zn 67 (5 O) 3.68 0.13 0.08", "Zn 62 (4 O) 3.75 -0.59 0.17", "Ga 30 (4 O) 3.82 0.03 0.06", "O 112 (InGa2Zn) 3.96 0.13 0.04"]}, "initial-state_shifts_in_r²SCAN_of_the_cell's_95_O_other_than_a_hydroxyl's": {"mean_change_from_the_perfect_film_of_the_10_within_4_Å_eV": 0.2, "greatest_eV": {"here": 0.99, "at_the_same_sites_in_the_perfect_film": 1.0}, "number_over_+0.8_eV": {"here": 6, "at_the_same_sites_in_the_perfect_film": 6}}, "rough_addition_to_the_shifts_beside_the_defect_if_it_were_alone,_with_no_background_or_free_carriers,_as_a_point_charge_in_the_film's_calculated_static_permittivity_eV": 0.21, "mean_seconds_for_one_hole_on_16_vCPUs,_with_the_last_two_starting_from_r²SCAN's_orbitals": {"the start in PBEsol": 204, "r²SCAN": 356, "LAK": 443, "HSE06": 2476}, "run_times": ["r²SCAN ground state, with core levels and field gradients, in VASP, 2 runs (168 to 169 atoms): 626 to 680 s each on 16 vCPUs (AMD EPYC).", "single points with a core hole in r²SCAN, then LAK, then HSE06, in VASP, 2 runs (169 atoms): 2,648 to 4,314 s each on 16 vCPUs (AMD EPYC).", "LAK ground state, with core levels and field gradients, in VASP (169 atoms): 758 s on 16 vCPUs (AMD EPYC).", "HSE06 ground state, with core levels and field gradients, in VASP (169 atoms): 3,117 s on 16 vCPUs (AMD EPYC)."]}